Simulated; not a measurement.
{"formula": "Zr2NiRh", "space_group": "Amm2", "property": "electric field gradients and quadrupole couplings", "method": {"name": "r²SCAN", "program": "our DFT code", "known_error": "In our tests on 74 crystals, 83 quadrupole couplings of various elements lay typically 10% from the measured ones, and within 25% four times in five, though small ones can be far off."}, "notes": ["The gradients are for atoms at rest. Vzz is the tensor's principal value of largest size. A coupling is the size of eQVzz/h, for the isotope's tabulated quadrupole moment Q (Stone, IAEA, INDC(NDS)-0833, 2021). A site's number counts its element's sites in the structure's order.", "The gradient at Ni is less sure than the known error says. In our repeats of gradients over 0.3 × 10²¹ V/m² that passed our other checks, our DFT code's and VASP's sizes differed by over a quarter at 17 of 48 sites of Ni and 12 of 44 of Ir, against 4% of all others."], "caution": "Some of these results are doubtful; see the notes after them.", "values": {"sites": {"Zr1": {"Vzz_1e21_V_per_m2": -1.48, "asymmetry": 0.53, "isotope": "91Zr", "quadrupole_coupling_size_MHz": 6.29, "highest_NQR_line_MHz": 1.8}, "Zr2": {"Vzz_1e21_V_per_m2": -3.33, "asymmetry": 0.6, "isotope": "91Zr", "quadrupole_coupling_size_MHz": 14.2, "highest_NQR_line_MHz": 4.01}, "Ni": {"Vzz_1e21_V_per_m2": 3.3, "asymmetry": 0.51, "Vzz_axis": "along b", "isotope": "61Ni", "quadrupole_coupling_size_MHz": 12.9, "highest_NQR_line_MHz": 6.75}, "Rh": {"Vzz_1e21_V_per_m2": 7.14, "asymmetry": 0.45}}}, "structure": {"cell": {"a": 4.173, "b": 3.319, "c": 10.053}, "sites": [["Zr", "2a", 0, 0, 0], ["Zr", "2b", 0.5, 0, 0.2811], ["Ni", "2a", 0, 0, 0.7302], ["Rh", "2b", 0.5, 0, 0.553]], "relaxed_in": "r²SCAN", "starting_structure": "a guess, made by putting other elements into another crystal's structure, and relaxing or resizing it with learned potentials"}, "ground_state": {"method": "r²SCAN", "program": "our DFT code", "energy_above_hull_meV_per_atom": 18, "magnetic_order": "none"}, "notes_on_the_results": {"notes": ["By Löwdin's projections, Ni's d orbitals hold 8.82 electrons, and dxy + dx²−y² − (dxz + dyz)/2 − dz² is −0.04, with z along the axis of Vzz. These counts move charge from anions to cations, so they compare only between sites with like neighbours, and to about 0.03 electron. A positive imbalance makes Vzz more positive, but uneven p orbitals, which aren't counted, often outweigh it.", "At Zr1, Zr2 and Rh, a coarser mesh of k-points may change the gradient by up to a quarter, or by 0.04 × 10²¹ V/m² where it is small."]}, "run_times": {"this_property": ["Our DFT code, r²SCAN single point with electric field gradients, 2 runs (4 atoms): 24 s (5,616 k-points) and 53 s (14,592 k-points) on 16 vCPUs (AMD EPYC).", "Our DFT code, r²SCAN single point (4 atoms, 3,000 k-points): 53 s on 4 vCPUs (AMD EPYC).", "Together these used 24 vCPU-minutes."]}}